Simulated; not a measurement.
{"formula": "Be2TeSe", "space_group": "I-42d", "property": "Raman spectrum", "method": {"name": "harmonic modes at Γ, from force constants, Born charges and Raman tensors by perturbation theory in r²SCAN, with Placzek's formula for a powder's areas at 532 nm and 300 K, off resonance", "program": "The DFT code, with our own scripts for the modes, their symmetries and their areas", "known_error": "In our tests on 40 insulators, half of 110 measured Raman lines were met within 1.4%, and nine in ten within 7%; the line of largest area was the one that is measured strongest in 8 of 10 crystals (whose spectra we took from memory), and no efficiency was set against a measured one."}, "notes": ["Strongest means of largest area. Widths aren't calculated, and a narrow line may stand taller.", "Only a few kinds of bond are examined in naming a mode's motion, so it may also stretch others.", "Polar modes are given at their transverse frequencies, with only the Raman area that is scattered within about 15 cm⁻¹ of those. Their longitudinal and oblique waves scatter at other frequencies, and are left out of the lines, the total and the shares.", "Stability away from Γ wasn't calculated.", "The values leave out spin–orbit coupling.", "The remaining notes are on the crystal's structure and ground state.", "The gap in r²SCAN is typically 20 to 30% too narrow, by our tests.", "With spin–orbit coupling a gap in r²SCAN is usually too narrow, so it needn't be nearer the real one than the gap without."], "caution": "Some of these results are doubtful; see the notes after them.", "values": {"lines_allowed_by_symmetry": 13, "strongest_line_cm-1": 472, "strongest_line_percent_of_area": 35, "strongest_line_efficiency_1e-9_per_cm_per_sr": 290, "total_efficiency_1e-9_per_cm_per_sr": 840, "lines": [{"frequency_cm-1": 117, "symmetry": "E", "area_percent_of_strongest": 5, "kinetic_energy_and_motion": "Te 80%, Se 15%"}, {"frequency_cm-1": 136, "symmetry": "B1", "area_percent_of_strongest": 5, "kinetic_energy_and_motion": "Te 81%, Se 16%"}, {"frequency_cm-1": 142, "symmetry": "B2", "area_percent_of_strongest": "<1", "kinetic_energy_and_motion": "Se 57%, Te 39%"}, {"frequency_cm-1": 156, "symmetry": "E", "area_percent_of_strongest": 11, "kinetic_energy_and_motion": "Se 60%, Te 32%"}, {"frequency_cm-1": 173, "symmetry": "E", "area_percent_of_strongest": 5, "kinetic_energy_and_motion": "Se 76%, Te 23%"}, {"frequency_cm-1": 196, "symmetry": "B1", "area_percent_of_strongest": "<1", "kinetic_energy_and_motion": "Se 82%, Te 17%"}, {"frequency_cm-1": 423, "symmetry": "E", "area_percent_of_strongest": 8, "kinetic_energy_and_motion": "Be 92%; stretches Be–Se"}, {"frequency_cm-1": 425, "symmetry": "E", "area_percent_of_strongest": 6, "kinetic_energy_and_motion": "Be 95%"}, {"frequency_cm-1": 455, "symmetry": "B2", "area_percent_of_strongest": 2, "kinetic_energy_and_motion": "Be 95%; stretches Be–Se"}, {"frequency_cm-1": 461, "symmetry": "B1", "area_percent_of_strongest": 8, "kinetic_energy_and_motion": "Be 97%; stretches Be–Se"}, {"frequency_cm-1": 472, "symmetry": "E", "area_percent_of_strongest": 100, "kinetic_energy_and_motion": "Be 91%; stretches Be–Se"}, {"frequency_cm-1": 473, "symmetry": "B2", "area_percent_of_strongest": 55, "kinetic_energy_and_motion": "Be 93%"}, {"frequency_cm-1": 493, "symmetry": "A1", "area_percent_of_strongest": 82, "kinetic_energy_and_motion": "Be 100%; stretches Be–Se"}], "optical_modes_by_where_symmetry_allows_them": {"Raman": "A1 + 3B1", "Raman and infrared": "3B2 + 6E", "neither Raman nor infrared": "2A2"}, "mean_electronic_permittivity": 6.32}, "structure": {"cell": {"a": 5.412, "c": 10.811}, "sites": [["Be", "8d", 0.2779, 0.25, 0.125], ["Te", "4a", 0, 0, 0], ["Se", "4b", 0, 0, 0.5]], "relaxed_in": "r²SCAN", "starting_structure": "a calculated one from the Alexandria database"}, "ground_state": {"method": "r²SCAN", "program": "dft", "energy_above_hull_meV_per_atom": 28, "magnetic_order": "none"}, "notes_on_the_results": {"notes": ["The line at 493 cm⁻¹ is 82% as strong as the strongest, so a small error could make them change places.", "A spectrum might not resolve the strongest and the line at 473.0 cm⁻¹. As one line, they would have an efficiency of 454 × 10⁻⁹ per cm and steradian, but only vibrations that symmetry makes equal count as one line here.", "With a least direct gap of only 2.62 eV in r²SCAN, the Raman strengths are rough, and in our test a gap of 1.2 eV gave ZnO the wrong strongest line. They grow fast as a gap narrows, so any error in the gap shows in them, and a laser of 2.33 eV that is near the real gap, or above it, gives other strengths, by resonance."]}, "run_times": {"this_property": ["r²SCAN DFPT Γ-point phonons, permittivity and Born charges with their ground state (8 atoms, 5×5×5 k-mesh, further k-points of its own for the field's response): 16 s on 16 vCPUs (AMD EPYC).", "r²SCAN DFPT Raman tensors and χ⁽²⁾ with their ground state (8 atoms, 5×5×5 k-mesh, 7×7×7 k-mesh for the density and further k-points of its own for the field's response): 49 s on 16 vCPUs (AMD EPYC).", "Together these used 17 vCPU-minutes."]}}